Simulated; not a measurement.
{"material": "NiSb on diamond(110)", "family": "contacts to diamond", "design": {"semiconductor": "diamond", "face": "(110)", "contact": "NiSb", "termination": null}, "name": "NiSb on diamond(110)", "semiconductor": "diamond", "semiconductor_face": "(110)", "contact": "NiSb", "contact_structure": "NiAs type", "contact_space_group": "P6_3/mmc", "spin": "none, so any magnetic order is left out", "terminating_element": null, "segregated_element": null, "method": "Periodic cells of alternating semiconductor and contact, each with two interfaces and its own orientation of the contact, which takes the strain. The learned potential PET-MAD chose each cell's endings and arrangement. Our DFT code then relaxed all but the semiconductor's middle in r²SCAN (PAW, 480 eV). A barrier joins r²SCAN's Fermi level to the bulk's HSE06 band edges through the electrostatic potential in that middle, with spin–orbit coupling in the valence edge. It and the interface energy are means of the cell's two interfaces. The interface energy is against the bulk semiconductor and the strained contact, whose strain energy is the learned potential's, at the chemical potentials given, which are in the middle of any range that is left free, and against the pure element for any added atoms. That with no reservoir has each cell at the potentials that favour it least, of those that the two crystals allow. A relaxation has settled once its forces are under 0.12 eV/Å and the next step promises under 0.03 eV, or once they are under 0.35 eV/Å and two steps have gained under 0.03 eV.", "check_against_measurements": {"summary": "This method failed its comparison with measurements on such contacts. Against published hole barriers of 38 contacts on bare or terminated diamond, it was 0.62 eV off (root mean square), and 0.31 eV too high on average. The difference between two contacts or terminations was 0.66 eV off, which ties with the 0.67 eV of predicting none. Compounds and interface energies are unchecked. That comparison came before terminated faces were made to keep their order, and a rerun of most of those cases was no better. The calculated gap is 5.30 eV, against a measured 5.47 (as quoted by Baumann and Nemanich, Journal of Applied Physics 83, 2072, 1998). So these values are this method's, and aren't known to be a real contact's.", "properties": {}}, "notes": ["every interface is clean and at 0 K; the search lets the outer 3 to 4 Å of each crystal mix, which for a reactive metal can take up most or all of the contact, as that may be only 11 Å thick", "the search is short and can miss the lowest arrangement, and the barriers have no image lowering or band bending", "the k-mesh is shifted to leave out the zone's centre, so states at a band's very edge aren't sampled; a negative barrier means that the Fermi level lies in the band, and its size is rough", "VASP supplied the band edges' small steps from the k-mesh to the true extrema, and the spin–orbit shift"], "electron_barrier_eV": 4.14, "hole_barrier_eV": 1.16, "hse06_band_gap_eV": 5.3, "interface_energy_J_per_m2": 4.31, "interface_energy_with_no_reservoir_J_per_m2": 4.48, "values_are": "means over the cells", "cells_without_a_result": 0, "barrier_standard_error_eV": 0.1, "barrier_standard_error_is": "from the 0.14 eV by which such a contact's cells usually scatter", "chemical_potentials_against_the_elements_eV": {"C": 0.0, "Ni": -0.25, "Sb": -0.25}, "cells": [{"contact_face": "(0001)", "contact_strains_percent": [4.6, -3.9], "area_angstrom2": 53.8, "formula": "C144Ni24Sb20", "electron_barrier_eV": 4.09, "hole_barrier_eV": 1.2, "interface_energy_J_per_m2": 4.23, "k_mesh": [4, 4, 1], "largest_force_eV_per_angstrom": 0.256, "relaxation_settled": true, "thickest_mixed_layer_angstrom": 0.0, "contact_atoms": 44, "contact_atoms_over_3.6_angstrom_from_the_semiconductors": 28, "structure_from_the_learned_potential": {"lattice_angstrom": [[0.0, 7.121, 0.0], [-7.553, 0.0, 0.0], [1.254, 1.799, 29.304]], "species": ["Ni", "Ni", "Ni", "Ni", "Sb", "Sb", "Sb", "Sb", "Ni", "Ni", "Ni", "Ni", "C", "C", "C", "C", "C", "C", "C", "C", "C", "C", "C", "C", "C", "C", "C", "C", "C", "C", "C", "C", "C", "C", "C", "C", "C", "C", "C", "C", "C", "C", "C", "C", "C", "C", "C", "C", "C", "C", "C", "C", "C", "C", "C", "C", "C", "C", "C", "C", "C", "C", "C", "C", "C", "C", "C", "C", "C", "C", "C", "C", "C", "C", "C", "C", "C", "C", "C", "C", "C", "C", "C", "C", "C", "C", "C", "C", "C", "C", "C", "C", "C", "C", "C", "C", "C", "C", "C", "C", "C", "C", "C", "C", "C", "C", "C", "C", "C", "C", "C", "C", "C", "C", "C", "C", "C", "C", "C", "C", "C", "C", "C", "C", "C", "C", "C", "C", "C", "C", "C", "C", "C", "C", "C", "C", "C", "C", "C", "C", "C", "C", "C", "C", "C", "C", "C", "C", "C", "C", "C", "C", "C", "C", "C", "C", "Ni", "Ni", "Ni", "Ni", "Sb", "Sb", "Sb", "Sb", "Ni", "Ni", "Ni", "Ni", "Sb", "Sb", "Sb", "Sb", "Ni", "Ni", "Ni", "Ni", "Sb", "Sb", "Sb", "Sb", "Ni", "Ni", "Ni", "Ni", "Sb", "Sb", "Sb", "Sb"], "cartesian_positions_angstrom": [[-2.247, 3.893, -10.846], [-0.293, 0.333, -10.844], [-5.904, 3.869, -10.819], [-4.186, 0.304, -10.815], [-0.252, 5.154, -9.714], [-2.283, 1.596, -9.709], [-4.007, 4.849, -9.157], [-6.083, 1.284, -9.155], [-1.745, 3.803, -8.332], [-0.79, 0.24, -8.33], [-6.168, 3.77, -8.301], [-3.916, 0.209, -8.298], [-6.292, 5.353, -6.971], [-3.782, 1.793, -6.969], [-1.212, 1.763, -6.936], [-1.306, 5.324, -6.937], [-2.482, 2.605, -6.928], [-0.038, 6.163, -6.934], [-7.528, 2.643, -6.889], [-5.017, 6.202, -6.882], [-5.055, 2.645, -6.886], [-2.542, 6.201, -6.886], [-3.785, 5.398, -6.872], [-6.287, 1.839, -6.872], [-2.508, 3.543, -5.678], [0.001, 7.101, -5.683], [-3.77, 4.415, -5.679], [0.003, 3.581, -5.676], [-1.243, 0.868, -5.661], [-6.29, 4.46, -5.662], [-6.29, 0.852, -5.682], [-5.028, 0.01, -5.67], [-3.774, 0.898, -5.665], [-1.27, 4.429, -5.665], [-5.036, 3.573, -5.672], [-2.516, 0.021, -5.675], [-7.557, 6.226, -4.404], [-2.515, 2.665, -4.405], [-1.25, 1.778, -4.403], [0.007, 2.673, -4.402], [-5.034, 6.229, -4.4], [-3.77, 5.34, -4.408], [-5.036, 2.67, -4.4], [-6.295, 1.775, -4.412], [-6.293, 5.347, -4.4], [-1.266, 5.337, -4.41], [-2.516, 6.235, -4.404], [-3.776, 1.785, -4.404], [0.0, 0.0, -3.147], [-1.259, 4.451, -3.147], [0.0, 3.561, -3.147], [-1.259, 0.89, -3.147], [-5.036, 0.0, -3.147], [-6.294, 4.451, -3.147], [-5.036, 3.561, -3.147], [-6.294, 0.89, -3.147], [-2.518, 0.0, -3.147], [-3.777, 4.451, -3.147], [-2.518, 3.561, -3.147], [-3.777, 0.89, -3.147], [-6.294, 1.78, -1.888], [0.0, 6.231, -1.888], [-6.294, 5.341, -1.888], [0.0, 2.67, -1.888], [-3.777, 1.78, -1.888], [-5.036, 6.231, -1.888], [-3.777, 5.341, -1.888], [-5.036, 2.67, -1.888], [-1.259, 1.78, -1.888], [-2.518, 6.231, -1.888], [-1.259, 5.341, -1.888], [-2.518, 2.67, -1.888], [-5.036, 3.561, -0.629], [-6.294, 0.89, -0.629], [-5.036, 0.0, -0.629], [-6.294, 4.451, -0.629], [-2.518, 3.561, -0.629], [-3.777, 0.89, -0.629], [-2.518, 0.0, -0.629], [-3.777, 4.451, -0.629], [0.0, 3.561, -0.629], [-1.259, 0.89, -0.629], [0.0, 0.0, -0.629], [-1.259, 4.451, -0.629], [-3.777, 5.341, 0.629], [-5.036, 2.67, 0.629], [-3.777, 1.78, 0.629], [-5.036, 6.231, 0.629], [-1.259, 5.341, 0.629], [-2.518, 2.67, 0.629], [-1.259, 1.78, 0.629], [-2.518, 6.231, 0.629], [-6.294, 5.341, 0.629], [-7.553, 2.67, 0.629], [-6.294, 1.78, 0.629], [-7.553, 6.231, 0.629], [-2.518, 0.0, 1.888], [-3.777, 4.451, 1.888], [-2.518, 3.561, 1.888], [-3.777, 0.89, 1.888], [0.0, 0.0, 1.888], [-1.259, 4.451, 1.888], [0.0, 3.561, 1.888], [-1.259, 0.89, 1.888], [-5.036, 0.0, 1.888], [-6.294, 4.451, 1.888], [-5.036, 3.561, 1.888], [-6.294, 0.89, 1.888], [-1.259, 1.78, 3.147], [-2.518, 6.231, 3.147], [-1.259, 5.341, 3.147], [-2.518, 2.67, 3.147], [-6.294, 1.78, 3.147], [-7.553, 6.231, 3.147], [-6.294, 5.341, 3.147], [-7.553, 2.67, 3.147], [-3.777, 1.78, 3.147], [-5.036, 6.231, 3.147], [-3.777, 5.341, 3.147], [-5.036, 2.67, 3.147], [-2.522, 3.568, 4.399], [-7.556, 3.564, 4.399], [-5.037, 0.008, 4.406], [-3.783, 4.461, 4.406], [-2.514, 0.005, 4.404], [-6.292, 4.454, 4.405], [-5.037, 3.56, 4.407], [0.004, 0.006, 4.405], [-1.257, 0.892, 4.409], [-6.29, 0.895, 4.412], [-1.264, 4.454, 4.405], [-3.777, 0.89, 4.402], [-0.017, 6.226, 5.668], [-2.52, 2.696, 5.673], [-7.541, 2.666, 5.665], [-3.773, 5.372, 5.673], [-5.032, 6.254, 5.672], [-6.296, 5.38, 5.668], [-6.3, 1.78, 5.682], [-3.778, 1.808, 5.666], [-1.259, 1.814, 5.672], [-5.041, 2.65, 5.68], [-1.251, 5.333, 5.674], [-2.506, 6.212, 5.682], [-5.028, 3.636, 6.866], [-2.524, 0.082, 6.864], [-3.798, 4.44, 6.884], [-6.266, 4.444, 6.884], [-3.756, 0.882, 6.883], [-1.281, 0.879, 6.887], [-6.329, 0.836, 6.928], [-1.22, 4.405, 6.931], [-0.046, 0.004, 6.937], [-7.504, 3.565, 6.936], [-2.521, 3.596, 6.976], [-5.027, 0.032, 6.973], [-4.903, 5.564, 8.303], [-2.655, 2.005, 8.301], [-0.489, 5.601, 8.337], [-7.071, 2.034, 8.334], [-2.746, 6.644, 9.155], [-4.823, 3.078, 9.152], [-1.022, 3.389, 9.712], [-6.544, 6.949, 9.716], [-4.642, 5.674, 10.826], [-2.928, 2.112, 10.822], [-0.988, 5.69, 10.851], [-6.586, 2.129, 10.851], [-6.583, 4.413, 12.09], [-4.705, 0.842, 12.129], [-2.866, 4.401, 12.128], [-0.989, 0.852, 12.091], [-0.944, 5.614, 13.374], [-6.631, 2.053, 13.375], [-4.741, 5.662, 13.382], [-2.834, 2.102, 13.381], [-6.642, 6.887, 14.654], [-4.749, 3.325, 14.654], [-2.828, 6.886, 14.654], [-0.936, 3.327, 14.654], [-0.946, 5.614, 15.935], [-6.631, 2.055, 15.935], [-4.741, 5.663, 15.928], [-2.835, 2.103, 15.93], [-6.587, 4.413, 17.217], [-4.709, 0.84, 17.181], [-2.869, 4.4, 17.182], [-0.991, 0.852, 17.216]]}, "structure_relaxed_in_r2scan": {"lattice_angstrom": [[0.0, 7.121, 0.0], [-7.553, 0.0, 0.0], [1.254, 1.809, 29.341]], "species": ["Ni", "Ni", "Ni", "Ni", "Sb", "Sb", "Sb", "Sb", "Ni", "Ni", "Ni", "Ni", "C", "C", "C", "C", "C", "C", "C", "C", "C", "C", "C", "C", "C", "C", "C", "C", "C", "C", "C", "C", "C", "C", "C", "C", "C", "C", "C", "C", "C", "C", "C", "C", "C", "C", "C", "C", "C", "C", "C", "C", "C", "C", "C", "C", "C", "C", "C", "C", "C", "C", "C", "C", "C", "C", "C", "C", "C", "C", "C", "C", "C", "C", "C", "C", "C", "C", "C", "C", "C", "C", "C", "C", "C", "C", "C", "C", "C", "C", "C", "C", "C", "C", "C", "C", "C", "C", "C", "C", "C", "C", "C", "C", "C", "C", "C", "C", "C", "C", "C", "C", "C", "C", "C", "C", "C", "C", "C", "C", "C", "C", "C", "C", "C", "C", "C", "C", "C", "C", "C", "C", "C", "C", "C", "C", "C", "C", "C", "C", "C", "C", "C", "C", "C", "C", "C", "C", "C", "C", "C", "C", "C", "C", "C", "C", "Ni", "Ni", "Ni", "Ni", "Sb", "Sb", "Sb", "Sb", "Ni", "Ni", "Ni", "Ni", "Sb", "Sb", "Sb", "Sb", "Ni", "Ni", "Ni", "Ni", "Sb", "Sb", "Sb", "Sb", "Ni", "Ni", "Ni", "Ni", "Sb", "Sb", "Sb", "Sb"], "cartesian_positions_angstrom": [[-2.232, 3.762, -10.878], [-0.284, 0.202, -10.878], [-5.925, 3.653, -10.812], [-4.142, 0.092, -10.812], [-0.239, 5.079, -9.667], [-2.278, 1.518, -9.667], [-4.035, 4.818, -9.295], [-6.034, 1.259, -9.297], [-1.873, 3.828, -8.366], [-0.641, 0.27, -8.366], [-6.145, 3.733, -8.276], [-3.927, 0.172, -8.275], [-6.289, 5.358, -6.954], [-3.786, 1.799, -6.955], [-1.197, 1.776, -6.921], [-1.321, 5.336, -6.922], [-2.48, 2.608, -6.933], [-0.039, 6.169, -6.935], [-7.518, 2.657, -6.868], [-5.018, 6.211, -6.876], [-5.058, 2.649, -6.877], [-2.556, 6.216, -6.867], [-3.784, 5.441, -6.81], [-6.291, 1.878, -6.811], [-2.514, 3.533, -5.679], [-0.013, 7.095, -5.681], [-3.771, 4.408, -5.693], [-0.001, 3.591, -5.67], [-1.249, 0.876, -5.668], [-6.294, 4.465, -5.666], [-6.305, 0.841, -5.694], [-5.036, 0.018, -5.666], [-3.778, 0.907, -5.668], [-1.276, 4.435, -5.67], [-5.035, 3.578, -5.668], [-2.521, 0.028, -5.668], [-7.557, 6.224, -4.405], [-2.519, 2.661, -4.404], [-1.254, 1.78, -4.408], [0.003, 2.671, -4.405], [-5.037, 6.229, -4.403], [-3.774, 5.343, -4.413], [-5.04, 2.671, -4.404], [-6.298, 1.779, -4.416], [-6.296, 5.346, -4.405], [-1.264, 5.336, -4.409], [-2.518, 6.23, -4.403], [-3.782, 1.785, -4.405], [0.0, 0.0, -3.147], [-1.259, 4.451, -3.147], [0.0, 3.561, -3.147], [-1.259, 0.89, -3.147], [-5.036, 0.0, -3.147], [-6.294, 4.451, -3.147], [-5.036, 3.561, -3.147], [-6.294, 0.89, -3.147], [-2.518, 0.0, -3.147], [-3.777, 4.451, -3.147], [-2.518, 3.561, -3.147], [-3.777, 0.89, -3.147], [-6.294, 1.78, -1.888], [0.0, 6.231, -1.888], [-6.294, 5.341, -1.888], [0.0, 2.67, -1.888], [-3.777, 1.78, -1.888], [-5.036, 6.231, -1.888], [-3.777, 5.341, -1.888], [-5.036, 2.67, -1.888], [-1.259, 1.78, -1.888], [-2.518, 6.231, -1.888], [-1.259, 5.341, -1.888], [-2.518, 2.67, -1.888], [-5.036, 3.561, -0.629], [-6.294, 0.89, -0.629], [-5.036, 0.0, -0.629], [-6.294, 4.451, -0.629], [-2.518, 3.561, -0.629], [-3.777, 0.89, -0.629], [-2.518, 0.0, -0.629], [-3.777, 4.451, -0.629], [0.0, 3.561, -0.629], [-1.259, 0.89, -0.629], [0.0, 0.0, -0.629], [-1.259, 4.451, -0.629], [-3.777, 5.341, 0.629], [-5.036, 2.67, 0.629], [-3.777, 1.78, 0.629], [-5.036, 6.231, 0.629], [-1.259, 5.341, 0.629], [-2.518, 2.67, 0.629], [-1.259, 1.78, 0.629], [-2.518, 6.231, 0.629], [-6.294, 5.341, 0.629], [-7.553, 2.67, 0.629], [-6.294, 1.78, 0.629], [-7.553, 6.231, 0.629], [-2.518, 0.0, 1.888], [-3.777, 4.451, 1.888], [-2.518, 3.561, 1.888], [-3.777, 0.89, 1.888], [0.0, 0.0, 1.888], [-1.259, 4.451, 1.888], [0.0, 3.561, 1.888], [-1.259, 0.89, 1.888], [-5.036, 0.0, 1.888], [-6.294, 4.451, 1.888], [-5.036, 3.561, 1.888], [-6.294, 0.89, 1.888], [-1.259, 1.78, 3.147], [-2.518, 6.231, 3.147], [-1.259, 5.341, 3.147], [-2.518, 2.67, 3.147], [-6.294, 1.78, 3.147], [-7.553, 6.231, 3.147], [-6.294, 5.341, 3.147], [-7.553, 2.67, 3.147], [-3.777, 1.78, 3.147], [-5.036, 6.231, 3.147], [-3.777, 5.341, 3.147], [-5.036, 2.67, 3.147], [-2.52, 3.566, 4.406], [-7.547, 3.561, 4.407], [-5.034, 0.006, 4.404], [-3.78, 4.449, 4.403], [-2.513, 0.006, 4.411], [-6.293, 4.454, 4.406], [-5.041, 3.562, 4.415], [-0.001, -0.005, 4.41], [-1.255, 0.89, 4.403], [-6.295, 0.885, 4.406], [-1.259, 4.443, 4.405], [-3.776, 0.892, 4.405], [-0.016, 6.213, 5.67], [-2.515, 2.686, 5.667], [-7.541, 2.66, 5.668], [-3.774, 5.355, 5.668], [-5.029, 6.248, 5.666], [-6.291, 5.375, 5.671], [-6.306, 1.756, 5.682], [-3.775, 1.8, 5.668], [-1.257, 1.808, 5.67], [-5.044, 2.624, 5.693], [-1.256, 5.315, 5.681], [-2.513, 6.19, 5.688], [-5.031, 3.656, 6.815], [-2.524, 0.097, 6.813], [-3.796, 4.428, 6.877], [-6.258, 4.437, 6.866], [-3.758, 0.87, 6.876], [-1.295, 0.874, 6.868], [-6.332, 0.827, 6.933], [-1.22, 4.387, 6.933], [-0.061, -0.006, 6.921], [-7.491, 3.556, 6.923], [-2.524, 3.579, 6.955], [-5.028, 0.018, 6.956], [-4.888, 5.514, 8.276], [-2.667, 1.953, 8.276], [-0.611, 5.606, 8.366], [-6.948, 2.043, 8.366], [-2.776, 6.602, 9.283], [-4.782, 3.04, 9.28], [-1.021, 3.308, 9.668], [-6.536, 6.868, 9.668], [-4.668, 5.46, 10.814], [-2.891, 1.9, 10.813], [-0.976, 5.559, 10.877], [-6.582, 1.999, 10.876], [-6.592, 4.27, 12.105], [-4.708, 0.664, 12.13], [-2.851, 4.225, 12.129], [-0.967, 0.71, 12.105], [-0.954, 5.471, 13.39], [-6.605, 1.91, 13.389], [-4.727, 5.504, 13.393], [-2.832, 1.943, 13.393], [-6.626, 6.746, 14.669], [-4.739, 3.184, 14.671], [-2.82, 6.744, 14.671], [-0.933, 3.185, 14.669], [-0.955, 5.474, 15.949], [-6.605, 1.913, 15.949], [-4.728, 5.508, 15.948], [-2.832, 1.948, 15.948], [-6.594, 4.278, 17.232], [-4.709, 0.671, 17.21], [-2.851, 4.231, 17.21], [-0.966, 0.717, 17.232]]}}, {"contact_face": "(10-11)", "contact_strains_percent": [-2.0, -5.4], "area_angstrom2": 44.8, "formula": "C120Ni20Sb16", "electron_barrier_eV": 4.18, "hole_barrier_eV": 1.12, "interface_energy_J_per_m2": 4.39, "rough_electron_barriers_at_the_semiconductors_upper_and_lower_faces_from_the_field_in_its_middle_eV": [4.06, 4.29], "k_mesh": [4, 4, 1], "largest_force_eV_per_angstrom": 0.258, "relaxation_settled": true, "thickest_mixed_layer_angstrom": 0.0, "contact_atoms": 36, "contact_atoms_over_3.6_angstrom_from_the_semiconductors": 18, "structure_from_the_learned_potential": {"lattice_angstrom": [[-5.035, 3.561, 0.0], [-2.518, -7.121, 0.0], [-1.871, -2.765, 28.686]], "species": ["Ni", "Ni", "Sb", "Sb", "Ni", "Ni", "Sb", "Sb", "Ni", "Ni", "Ni", "C", "C", "C", "C", "C", "C", "C", "C", "C", "C", "C", "C", "C", "C", "C", "C", "C", "C", "C", "C", "C", "C", "C", "C", "C", "C", "C", "C", "C", "C", "C", "C", "C", "C", "C", "C", "C", "C", "C", "C", "C", "C", "C", "C", "C", "C", "C", "C", "C", "C", "C", "C", "C", "C", "C", "C", "C", "C", "C", "C", "C", "C", "C", "C", "C", "C", "C", "C", "C", "C", "C", "C", "C", "C", "C", "C", "C", "C", "C", "C", "C", "C", "C", "C", "C", "C", "C", "C", "C", "C", "C", "C", "C", "C", "C", "C", "C", "C", "C", "C", "C", "C", "C", "C", "C", "C", "C", "C", "C", "C", "C", "C", "C", "C", "C", "C", "C", "C", "C", "C", "Ni", "Ni", "Ni", "Ni", "Sb", "Sb", "Ni", "Sb", "Sb", "Ni", "Ni", "Sb", "Sb", "Ni", "Ni", "Sb", "Sb", "Ni", "Ni", "Sb", "Sb", "Ni", "Ni", "Sb", "Sb"], "cartesian_positions_angstrom": [[-3.676, -4.682, -11.511], [-2.467, -1.219, -11.414], [-6.626, -1.841, -10.312], [-5.417, 1.837, -10.091], [-5.671, -4.208, -10.04], [-4.483, -0.566, -10.035], [-3.334, -2.923, -9.73], [-2.69, 0.582, -8.652], [-2.613, -6.78, -8.466], [-1.26, -3.488, -8.289], [-5.168, -2.693, -8.171], [-5.043, 2.599, -6.997], [-3.735, -5.256, -6.956], [-2.545, -0.97, -6.97], [-3.727, 1.828, -6.957], [-1.273, -1.824, -6.954], [-5.015, -4.394, -6.913], [-2.457, -4.484, -6.901], [-3.844, -1.729, -6.882], [-5.088, -0.92, -6.856], [-6.285, -1.777, -6.808], [-1.264, 0.882, -5.713], [-2.528, -0.007, -5.703], [-3.769, 0.9, -5.7], [-5.057, 3.534, -5.708], [-2.517, -3.539, -5.668], [-1.269, -2.66, -5.666], [-3.789, -2.669, -5.665], [-5.047, 0.041, -5.662], [-5.037, -3.548, -5.642], [-6.32, -2.714, -5.632], [-3.776, -5.344, -4.418], [-2.511, -0.886, -4.417], [-3.777, 1.782, -4.416], [-5.044, 2.671, -4.422], [-1.259, -1.778, -4.405], [-2.522, -4.447, -4.409], [-3.777, -1.77, -4.404], [-5.035, -4.456, -4.406], [-5.042, -0.887, -4.404], [-6.307, -1.788, -4.401], [-2.518, 0.0, -3.147], [-3.777, -2.67, -3.147], [-5.036, -3.561, -3.147], [-3.777, 0.89, -3.147], [0.0, 0.0, -3.147], [-1.259, -2.67, -3.147], [-2.518, -3.561, -3.147], [-1.259, 0.89, -3.147], [-5.036, 0.0, -3.147], [-6.294, -2.67, -3.147], [-3.777, -5.341, -1.888], [-2.518, -0.89, -1.888], [-3.777, -1.78, -1.888], [-5.036, -4.451, -1.888], [-6.294, -1.78, -1.888], [-5.036, 2.67, -1.888], [-1.259, -1.78, -1.888], [-2.518, -4.451, -1.888], [-3.777, 1.78, -1.888], [-5.036, -0.89, -1.888], [-2.518, -3.561, -0.629], [-1.259, 0.89, -0.629], [-2.518, 0.0, -0.629], [-3.777, -2.67, -0.629], [-5.036, 0.0, -0.629], [-6.294, -2.67, -0.629], [0.0, 0.0, -0.629], [-1.259, -2.67, -0.629], [-5.036, -3.561, -0.629], [-3.777, 0.89, -0.629], [-1.259, -1.78, 0.629], [-2.518, -4.451, 0.629], [-3.777, -5.341, 0.629], [-2.518, -0.89, 0.629], [-3.777, 1.78, 0.629], [-5.036, -0.89, 0.629], [-6.294, -1.78, 0.629], [-5.036, 2.67, 0.629], [-3.777, -1.78, 0.629], [-5.036, -4.451, 0.629], [0.0, 0.0, 1.888], [-1.259, -2.67, 1.888], [-2.518, -3.561, 1.888], [-1.259, 0.89, 1.888], [-5.036, -3.561, 1.888], [-3.777, 0.89, 1.888], [-5.036, 0.0, 1.888], [-6.294, -2.67, 1.888], [-2.518, 0.0, 1.888], [-3.777, -2.67, 1.888], [-6.294, -1.78, 3.147], [-5.036, 2.67, 3.147], [-1.259, -1.78, 3.147], [-2.518, -4.451, 3.147], [-3.777, -1.78, 3.147], [-5.036, -4.451, 3.147], [-3.777, 1.78, 3.147], [-5.036, -0.89, 3.147], [-3.777, -5.341, 3.147], [-2.518, -0.89, 3.147], [-3.774, -2.669, 4.393], [-2.512, -3.56, 4.404], [-5.04, -3.561, 4.401], [-1.251, -2.67, 4.405], [-6.299, -2.674, 4.409], [-1.262, 0.879, 4.404], [-5.041, 0.008, 4.403], [-2.52, -0.001, 4.409], [-3.786, 0.896, 4.418], [-2.52, -7.124, 4.422], [-3.778, -1.741, 5.624], [-2.526, -4.473, 5.657], [-5.049, -0.897, 5.654], [-5.033, -4.469, 5.661], [-2.506, -0.892, 5.663], [-3.781, -5.335, 5.653], [-6.296, -1.776, 5.665], [-1.26, -1.777, 5.68], [-5.038, 2.675, 5.723], [-3.782, 1.8, 5.718], [-3.783, -2.665, 6.806], [-2.569, -3.523, 6.849], [-5.005, -3.518, 6.856], [-3.789, 0.792, 6.869], [-6.245, -2.704, 6.896], [-1.312, -2.739, 6.908], [-2.51, 0.038, 6.932], [-5.05, -0.017, 6.95], [-3.78, -6.181, 6.94], [-2.509, -7.027, 6.993], [-5.036, -1.809, 8.211], [-2.406, -1.613, 8.218], [-3.824, -4.402, 8.24], [-3.936, 0.29, 8.73], [-5.146, 2.506, 8.977], [-1.825, -4.679, 9.724], [-5.688, -3.371, 10.1], [-2.323, 1.415, 10.186], [-3.664, -1.934, 10.382], [-2.798, -6.549, 11.311], [-1.571, -2.855, 11.409], [-4.483, 0.087, 12.593], [-5.731, -3.52, 12.625], [-3.515, -2.219, 12.976], [-2.246, 1.299, 12.806], [-1.272, -0.991, 13.113], [-2.584, -4.542, 13.122], [-5.497, -1.605, 14.329], [-4.174, 1.935, 14.382], [-3.359, -2.275, 15.59], [-2.015, 1.287, 15.464], [-2.384, -4.564, 15.841], [-1.111, -1.028, 15.756], [-5.21, 0.233, 16.101], [-6.448, -3.288, 16.103]]}, "structure_relaxed_in_r2scan": {"lattice_angstrom": [[-5.035, 3.561, 0.0], [-2.518, -7.121, 0.0], [-1.753, -2.912, 28.687]], "species": ["Ni", "Ni", "Sb", "Sb", "Ni", "Ni", "Sb", "Sb", "Ni", "Ni", "Ni", "C", "C", "C", "C", "C", "C", "C", "C", "C", "C", "C", "C", "C", "C", "C", "C", "C", "C", "C", "C", "C", "C", "C", "C", "C", "C", "C", "C", "C", "C", "C", "C", "C", "C", "C", "C", "C", "C", "C", "C", "C", "C", "C", "C", "C", "C", "C", "C", "C", "C", "C", "C", "C", "C", "C", "C", "C", "C", "C", "C", "C", "C", "C", "C", "C", "C", "C", "C", "C", "C", "C", "C", "C", "C", "C", "C", "C", "C", "C", "C", "C", "C", "C", "C", "C", "C", "C", "C", "C", "C", "C", "C", "C", "C", "C", "C", "C", "C", "C", "C", "C", "C", "C", "C", "C", "C", "C", "C", "C", "C", "C", "C", "C", "C", "C", "C", "C", "C", "C", "C", "Ni", "Ni", "Ni", "Ni", "Sb", "Sb", "Ni", "Sb", "Sb", "Ni", "Ni", "Sb", "Sb", "Ni", "Ni", "Sb", "Sb", "Ni", "Ni", "Sb", "Sb", "Ni", "Ni", "Sb", "Sb"], "cartesian_positions_angstrom": [[-3.712, -4.625, -11.482], [-2.484, -1.134, -11.4], [-6.657, -1.796, -10.266], [-5.446, 1.894, -10.077], [-5.71, -4.172, -10.053], [-4.546, -0.511, -10.018], [-3.344, -2.844, -9.738], [-2.771, 0.56, -8.611], [-2.668, -6.694, -8.43], [-1.281, -3.467, -8.29], [-5.154, -2.725, -8.158], [-5.045, 2.615, -6.987], [-3.726, -5.252, -6.946], [-2.564, -0.981, -6.962], [-3.728, 1.836, -6.956], [-1.281, -1.815, -6.959], [-5.011, -4.391, -6.916], [-2.45, -4.477, -6.889], [-3.862, -1.744, -6.864], [-5.087, -0.92, -6.842], [-6.287, -1.781, -6.796], [-1.251, 0.884, -5.707], [-2.521, -0.005, -5.702], [-3.767, 0.901, -5.7], [-5.042, 3.535, -5.689], [-2.513, -3.542, -5.669], [-1.27, -2.657, -5.667], [-3.789, -2.679, -5.66], [-5.045, 0.05, -5.669], [-5.029, -3.567, -5.636], [-6.302, -2.72, -5.632], [-3.774, -5.345, -4.412], [-2.519, -0.884, -4.413], [-3.778, 1.779, -4.413], [-5.043, 2.662, -4.41], [-1.266, -1.772, -4.407], [-2.519, -4.451, -4.406], [-3.775, -1.773, -4.404], [-5.033, -4.463, -4.396], [-5.034, -0.882, -4.406], [-6.3, -1.782, -4.396], [-2.518, 0.0, -3.147], [-3.777, -2.67, -3.147], [-5.036, -3.561, -3.147], [-3.777, 0.89, -3.147], [0.0, 0.0, -3.147], [-1.259, -2.67, -3.147], [-2.518, -3.561, -3.147], [-1.259, 0.89, -3.147], [-5.036, 0.0, -3.147], [-6.294, -2.67, -3.147], [-3.777, -5.341, -1.888], [-2.518, -0.89, -1.888], [-3.777, -1.78, -1.888], [-5.036, -4.451, -1.888], [-6.294, -1.78, -1.888], [-5.036, 2.67, -1.888], [-1.259, -1.78, -1.888], [-2.518, -4.451, -1.888], [-3.777, 1.78, -1.888], [-5.036, -0.89, -1.888], [-2.518, -3.561, -0.629], [-1.259, 0.89, -0.629], [-2.518, 0.0, -0.629], [-3.777, -2.67, -0.629], [-5.036, 0.0, -0.629], [-6.294, -2.67, -0.629], [0.0, 0.0, -0.629], [-1.259, -2.67, -0.629], [-5.036, -3.561, -0.629], [-3.777, 0.89, -0.629], [-1.259, -1.78, 0.629], [-2.518, -4.451, 0.629], [-3.777, -5.341, 0.629], [-2.518, -0.89, 0.629], [-3.777, 1.78, 0.629], [-5.036, -0.89, 0.629], [-6.294, -1.78, 0.629], [-5.036, 2.67, 0.629], [-3.777, -1.78, 0.629], [-5.036, -4.451, 0.629], [0.0, 0.0, 1.888], [-1.259, -2.67, 1.888], [-2.518, -3.561, 1.888], [-1.259, 0.89, 1.888], [-5.036, -3.561, 1.888], [-3.777, 0.89, 1.888], [-5.036, 0.0, 1.888], [-6.294, -2.67, 1.888], [-2.518, 0.0, 1.888], [-3.777, -2.67, 1.888], [-6.294, -1.78, 3.147], [-5.036, 2.67, 3.147], [-1.259, -1.78, 3.147], [-2.518, -4.451, 3.147], [-3.777, -1.78, 3.147], [-5.036, -4.451, 3.147], [-3.777, 1.78, 3.147], [-5.036, -0.89, 3.147], [-3.777, -5.341, 3.147], [-2.518, -0.89, 3.147], [-3.778, -2.67, 4.392], [-2.518, -3.56, 4.402], [-5.043, -3.566, 4.403], [-1.258, -2.666, 4.404], [-6.297, -2.679, 4.404], [-1.256, 0.886, 4.405], [-5.042, 0.01, 4.405], [-2.512, 0.01, 4.41], [-3.78, 0.89, 4.418], [-2.517, -7.123, 4.422], [-3.782, -1.74, 5.627], [-2.53, -4.479, 5.66], [-5.054, -0.893, 5.652], [-5.03, -4.48, 5.672], [-2.511, -0.89, 5.662], [-3.777, -5.349, 5.666], [-6.297, -1.778, 5.659], [-1.262, -1.78, 5.688], [-5.042, 2.682, 5.724], [-3.786, 1.803, 5.724], [-3.784, -2.67, 6.785], [-2.578, -3.528, 6.846], [-4.997, -3.517, 6.859], [-3.793, 0.784, 6.874], [-6.233, -2.702, 6.878], [-1.323, -2.743, 6.898], [-2.504, 0.024, 6.93], [-5.069, -0.022, 6.933], [-3.77, -6.189, 6.951], [-2.495, -7.022, 7.004], [-5.021, -1.791, 8.196], [-2.399, -1.606, 8.208], [-3.797, -4.444, 8.276], [-3.949, 0.28, 8.736], [-5.131, 2.502, 8.968], [-1.771, -4.77, 9.75], [-5.602, -3.462, 10.087], [-2.279, 1.303, 10.178], [-3.564, -2.142, 10.324], [-2.752, -6.707, 11.24], [-1.468, -2.945, 11.417], [-4.386, 0.009, 12.559], [-5.683, -3.611, 12.618], [-3.454, -2.312, 12.902], [-2.146, 1.206, 12.779], [-1.188, -1.102, 13.146], [-2.508, -4.629, 13.134], [-5.416, -1.68, 14.294], [-4.053, 1.833, 14.382], [-3.279, -2.34, 15.56], [-1.912, 1.209, 15.506], [-2.281, -4.636, 15.857], [-1.006, -1.114, 15.77], [-5.117, 0.136, 16.102], [-6.343, -3.364, 16.113]]}}], "notes_on_the_results": {"notes": ["the search could add or remove atoms at the chemical potentials given, as if from a reservoir, and the interface energy includes what that gained; had the two crystals been their only source, with pure elements left over, the same cells would give 4.48 J/m², or less if those elements reacted in turn"]}, "run_times": ["structure search with the learned potential PET-MAD, 2 runs (156 to 188 atoms): 1,164 to 1,409 s each on 16 vCPUs (AMD EPYC).", "r²SCAN relaxation in our DFT code, 2 runs (156 to 188 atoms): 212 to 404 s each on 16 vCPUs (AMD EPYC, Intel Xeon).", "r²SCAN single point in our DFT code (188 atoms): 762 s on 16 vCPUs (AMD EPYC).", "r²SCAN single point in our DFT code (156 atoms): 147 s on 16 vCPUs (Intel Xeon)."]}